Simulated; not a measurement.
{"formula": "Ni2Mo3O8", "space_group": "P6_3mc", "property": "relaxed structure and ground state", "method": {"name": "PBEsol", "program": "dft", "in_general": "The crystal is relaxed with density functional theory in a plane-wave PAW code, using PBEsol, a GGA functional, with spin. DFT starts from a learned potential's guess (PET-MAD or PET-OMat) where that lies near the starting structure, and from the starting structure too where the guess goes far. A few collinear magnetic orders are tried wherever a moment survives, and the relaxation keeps the starting symmetry unless such an order lowers it. All this is at 0 K, for perfectly ordered crystals, without zero-point energy, spin–orbit coupling, a Hubbard U or long-range dispersion forces.", "caveats": ["The ground state's runs didn't search the filling of the open d or f shell, so a state of lower energy, perhaps with a gap, may have been missed."]}, "values": {"volume_Å3_per_atom": 10.55, "density_g_per_cm3": 6.45, "formation_energy_eV_per_atom": -1.589, "band_gap_eV": 0.0, "magnetic_order": "ferrimagnetic", "net_spin_moment_μB_per_formula_unit": 0.0, "largest_atomic_spin_moment_μB": 1.37}, "structure": {"cell": {"a": 5.721, "c": 9.681}, "sites": [["Ni", "2b", "1/3", "2/3", 0], ["Ni", "2b", "1/3", "2/3", 0.4336], ["Mo", "6c", 0.1466, 0.8534, 0.6983], ["O", "2a", 0, 0, 0.0547], ["O", "2b", "1/3", "2/3", 0.8026], ["O", "6c", 0.1713, 0.8287, 0.3151], ["O", "6c", 0.4878, 0.5122, 0.5765]], "relaxed_in": "PBEsol", "starting_structure": "a calculated one from the Materials Cloud three-dimensional crystals database, as copied in the data set Massive Atomic Diversity", "before_relaxation": {"space_group": "P6_3mc", "cell": {"a": 5.716, "c": 9.748}, "sites": [["Ni", "2b", "1/3", "2/3", 0], ["Ni", "2b", "1/3", "2/3", 0.4347], ["Mo", "6c", 0.1466, 0.8534, 0.6994], ["O", "2a", 0, 0, 0.0565], ["O", "2b", "1/3", "2/3", 0.8033], ["O", "6c", 0.1706, 0.8294, 0.3167], ["O", "6c", 0.4892, 0.5108, 0.58]]}}, "notes_on_the_results": {"notes": ["Relaxed Ni₂Mo₃O₈: space group P6_3mc, 26 atoms in the primitive cell, 10.55 Å³ per atom, 6.45 g/cm³", "Neighbours: Ni1 has 4 O (1 at 1.91 and 3 at 1.92 Å) [NiO₄ tetrahedron, angles 106 to 113°]. Ni2 has 6 O (3 at 1.97 and 3 at 2.06 Å) [NiO₆ octahedron, angles 80 to 95°]. Mo has 6 O at 1.95 to 2.11 Å and 2 Mo at 2.52 Å [MoO₆ octahedron, angles 79 to 100°]. O1 has 3 Mo at 2.01 Å. O2 has 1 Ni at 1.91 Å and 3 Mo at 2.11 Å. O3 has 2 Mo at 1.95 Å and 1 Ni at 1.97 Å. O4 has 2 Ni at 1.92 and 2.06 Å and 2 Mo at 2.08 Å. The shortest Ni–Mo distance is 3.16 Å and Ni–Ni 3.37 Å.", "DFT ends in this structure from the starting structure. From a learned potential's guess it ends with 20 of the 26 atoms over 0.15 Å from their places here, by up to 0.46 Å for O, in a cell that is strained by up to 4%, and with other spins. That is 1011 meV higher for all 26 atoms together, though on another k-mesh.", "Formation energy: −1.589 eV per atom, from ferromagnetic fcc Ni (space group Fm-3m), bcc Mo (space group Im-3m) and O₂ molecules.", "Magnetism: undecided, since the lowest states are too close to rank with confidence. One has a net moment of 2.0 μB per formula unit, and the results here are for another, which is ferrimagnetic, with no net moment. Spins are opposed in all of the Ni1–Ni2 pairs at 3.37 Å and in all at 4.20 Å. The moments within atomic spheres, whose radii are about 0.4 of each atom's shortest bond and so grow with it, are Ni1 1.33, Ni2 −1.37, O2 0.07, O3 −0.05 μB.", "This is the lowest state found from 12 collinear starts. On the structure relaxed from parallel spins, rougher runs with fewer k-points give the states these energies in meV per Ni, by the share of Ni1–Ni2 pairs that are opposed: this order (all at 3.35 Å and all at 4.29 Å), −2.9; parallel, 0; half at 3.35 Å and half at 4.29 Å, +0.9; 1/3 at 3.35 Å and none at 4.29 Å, +2.8. With each relaxed and with the full k-points, this state lies 17.5 meV per Ni below parallel spins. The list leaves out further states, from +5.5 up.", "This order ends lower than in the list, after a relaxation that strains the crystal by up to 1.3%.", "The Ni ions lie on a symmetry axis with their d level partly filled, and no run started from a Jahn–Teller distortion that alternates from ion to ion. So PBEsol could have missed a gap that needs such a distortion, or an order of the orbitals or charges.", "Band gap (PBEsol): none, so it is a metal. The density of states at the Fermi level, averaged over about 0.1 eV, is 0.39 per eV per atom. Its spin polarisation is 100%, in favour of the spin of the negative moments. It is a half-metal: the spin of the positive moments has a gap of 1.06 eV, with the Fermi level 0.55 eV above the gap's lower edge."]}, "run_times": {"this_calculation": ["The learned potential PET-OMat, first guess at the structure, which DFT may not use (26 atoms): 15 s on 4 vCPUs (AMD EPYC).", "PBEsol single point (26 atoms, 48 k-points, spin-polarised): 4.3 min on 4 vCPUs (AMD EPYC).", "PBEsol relaxation, 10 runs (spin-polarised): from 19 s (26 atoms, 196 k-points, 2 steps) to 3.4 min (52 atoms, 72 k-points, 9 steps) on 16 vCPUs (AMD EPYC), summing to 12 min.", "PBEsol single point, 28 runs (26 atoms): from 9 s (75 k-points, light settings) to 34 s (48 k-points, spin-polarised) on 4 vCPUs (AMD EPYC), summing to 9.6 min.", "PBEsol single point, 21 runs (spin-polarised): from 20 s (52 atoms, 54 k-points, light settings) to 3.8 min (52 atoms, 250 k-points) on 16 vCPUs, summing to 26 min.", "PBEsol single point with band energies, 2 runs (26 atoms, 405 k-points, spin-polarised): 23 s (bands at 15 k-points) and 77 s (bands at 90 k-points) on 16 vCPUs (AMD EPYC).", "Together these used 11 vCPU-hours."]}}